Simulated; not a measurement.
{"formula": "Rb3Sm2AcTe6", "space_group": "C2/m", "property": "relaxed structure and formation energy", "method": {"name": "r²SCAN+rVV10", "program": "our DFT code", "known_error": "On compounds with a large volume per atom in our tests, it missed measured formation enthalpies by 0.06 eV per atom and volumes by 1.7% on average."}, "notes": ["A learned potential took the relaxation's first steps, and DFT finished it. No distortion of lower symmetry was looked for, except any that an order of spins or orbitals brings, so the crystal may be unstable against one.", "The values with spin–orbit coupling rest on a further run, with no atom moved. All the others leave it out. In our tests on six compounds, our DFT code and VASP differed by 0.01 eV per atom on average in the coupling's effect on the formation energy.", "The hull is built from a list of measured and predicted phases of these elements, in the same method. Most of those were relaxed by a learned potential and then loosely by DFT, which in a few left the potential's cell as it was.", "A label such as Rb1 counts that element's sites, in the structure's order.", "The formation energy is relative to bcc Rb, rhombohedral Sm, fcc Ac and trigonal Te.", "Our list of phases has no other structure of this formula, so none was compared.", "Sm is calculated as trivalent, with its 4f electrons held in the core, so their moment and levels are left out. Its PAW file is pslibrary's, regenerated with an added f projector that was set by agreement with VASP.", "Holding 4f in the core leaves false steps in formation energy from one lanthanide to the next. The energy above the hull mostly cancels these steps. A frozen 4f shell overstates the lanthanides' contraction. In our r²SCAN tests against measured cells, insulators' volumes were typically 2% too large with Pr or Nd and 1 to 2% too small with Dy to Tm, against 0.5% too large with Y, La or Lu. Sm's empty 4f level may really lie below the conduction band, and narrow the gap.", "Actinium has no stable isotope, so this crystal is radioactive.", "The gap in r²SCAN+rVV10 is typically 20 to 30% too narrow, by our tests.", "With spin–orbit coupling a gap in r²SCAN+rVV10 is usually too narrow, so it needn't be nearer the real one than the gap without.", "Its values with spin–orbit coupling are our DFT code's without it, plus the changes that VASP finds in r²SCAN, since our DFT code can't add it with our PAW files that hold 4f electrons in the core."], "structure": {"cell": {"a": 8.063, "b": 13.967, "c": 8.864, "beta": 107.69}, "sites": [["Rb", "2a", 0, 0, 0], ["Rb", "4g", 0, 0.3373, 0], ["Sm", "4h", 0, 0.1672, 0.5], ["Ac", "2d", 0, 0.5, 0.5], ["Te", "4i", 0.2217, 0, 0.7079], ["Te", "8j", 0.2438, 0.3263, 0.7095]], "relaxed_in": "r²SCAN+rVV10", "before_relaxation": {"source": "a calculated one from the Alexandria database", "space_group": "C2/m", "cell": {"a": 8.136, "b": 14.093, "c": 8.999, "beta": 107.58}, "sites": [["Rb", "2a", 0, 0, 0], ["Rb", "4g", 0, 0.3362, 0], ["Sm", "4h", 0, 0.167, 0.5], ["Ac", "2d", 0, 0.5, 0.5], ["Te", "4i", 0.2216, 0, 0.7054], ["Te", "8j", 0.2423, 0.3266, 0.706]]}}, "values": {"formation_energy_eV_per_atom": -1.693, "energy_above_hull_meV_per_atom": 7, "band_gap_eV": 1.77, "gap_is_direct": false, "least_direct_gap_eV": 2.2, "density_g_per_cm3": 5.41, "volume_Å3_per_atom": 39.63, "magnetic_order_without_4f_moments": "none", "formation_energy_with_spin_orbit_eV_per_atom": -1.676, "band_gap_with_spin_orbit_eV": 1.48, "least_direct_gap_with_spin_orbit_eV": 2.07, "dimensions_of_bonding": 3, "is_polar": false, "nearest_neighbours_Å": {"Sm–Te": 3.17, "Ac–Te": 3.31, "Rb–Te": 3.57}, "neighbours": {"Rb1": "6 Te (2 at 3.57 and 4 at 3.68 Å) [RbTe₆ octahedron, angles 78 to 102°]", "Rb2": "6 Te (2 at 3.59, 2 at 3.66 and 2 at 3.69 Å) [RbTe₆ octahedron, angles 78 to 103°]", "Sm": "6 Te at 3.17 Å [SmTe₆ octahedron, angles 85 to 92°]", "Ac": "6 Te at 3.31 Å [AcTe₆ octahedron, angles 86 to 94°]", "Te1": "2 Sm at 3.17 Å, 1 Ac at 3.31 Å and 3 Rb (1 at 3.57 and 2 at 3.66 Å)", "Te2": "2 Sm at 3.17 Å, 1 Ac at 3.31 Å and 3 Rb (1 at 3.59, 1 at 3.68 and 1 at 3.69 Å)"}, "lowest_mixture_of_other_formulas": [{"formula": "RbSmTe2", "space_group": "R-3m", "share_of_atoms": 0.667, "formation_energy_eV_per_atom": -1.669, "structure_is_from": "the Materials Project"}, {"formula": "RbAcTe2", "space_group": "R-3m", "share_of_atoms": 0.333, "formation_energy_eV_per_atom": -1.763, "structure_is_by_analogy": true}], "energy_above_that_mixture_meV_per_atom": 7}, "notes_on_the_results": {"notes": ["Through its 6 Te, Sm shares edges with 3 Sm and 3 Ac. Through its 6 Te, Ac shares edges with 6 Sm. That count leaves out Rb.", "No moments survive from a start with parallel spins.", "The band gap is indirect, from Γ to the zone-boundary point k = (0, 1, 0). The least direct gap lies at a point near k = (0.03, 0.89, −0.03). Here k is in the reciprocal axes of the conventional cell.", "In VASP's r²SCAN, the gap with spin–orbit coupling is 1.51 eV, against 1.80 eV without it. Its band edges weren't searched for again with spin–orbit coupling, so its gap with that may be too wide."]}, "run_times": {"relaxation_and_ground_state": ["The learned potential PET-OMat, first guess at the structure, which DFT may not use (12 atoms): 10 s on 4 vCPUs (AMD EPYC).", "Our DFT code, r²SCAN+rVV10 single point (12 atoms, 3×3×3 k-mesh, spin-polarised): 2.1 min on 4 vCPUs (Intel Xeon).", "Our DFT code, r²SCAN+rVV10 relaxation, 2 runs (12 atoms): 33 s (3×3×3 k-mesh, 6 steps) and 43 s (100 k-points, 2 steps) on 16 vCPUs.", "Our DFT code, r²SCAN+rVV10 single point with band energies, 3 runs (12 atoms, 3×3×3 k-mesh): from 9 s (bands at 45 k-points) to 29 s (bands at 65 k-points) on 16 vCPUs, summing to 56 s."]}}